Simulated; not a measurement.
{"formula": "CaSbO2Cl", "space_group": "Cmcm", "property": "Mössbauer parameters", "of": {"nucleus": "121Sb"}, "method": {"name": "r²SCAN", "program": "dft", "known_error": "In our tests its isomer shifts missed 16 measured ones by 0.5 mm/s on average, and its quadrupole couplings missed 83 measured ones of various elements, three of them Sb's, by 10% in the median."}, "notes": ["The parameters are for atoms at rest. Velocities are for the γ ray of 37.13 keV. The coupling is eQVzz, for the ground level's tabulated quadrupole moment Q of −543 mb (Stone, IAEA, INDC(NDS)-0833, 2021).", "The isomer shift is against InSb, from the density at the nucleus by a straight line that is fitted to the measured shifts of 16 sites. In our tests that line put InSb itself at +0.47 mm/s, and not at zero. How well it ranks similar crystals hasn't been tested.", "Spin–orbit coupling is left out, which can move the gradients at and beside Sb. In our tests it moved some heavy elements' by next to nothing, and Bi's in Bi₂Se₃ by over half.", "The remaining notes are on the crystal's structure and ground state.", "The gap in r²SCAN is typically 20 to 30% too narrow, by our tests."], "caution": "The crystal's structure or ground state is in some doubt; see the notes after the results.", "values": {"sites": {"Sb": {"isomer_shift_mm_per_s": -3.4, "quadrupole_coupling_mm_per_s": 13.23, "Vzz_1e21_V_per_m2": -30.2, "asymmetry": 0.17, "Vzz_axis": "along b"}}}, "structure": {"cell": {"a": 5.518, "b": 11.613, "c": 5.377}, "sites": [["Ca", "4c", 0, 0.1104, 0.25], ["Sb", "4c", 0, 0.4182, 0.25], ["O", "8e", 0.2683, 0, 0], ["Cl", "4c", 0, 0.758, 0.25]], "relaxed_in": "r²SCAN", "starting_structure": "a calculated one from the Open Quantum Materials Database"}, "ground_state": {"method": "r²SCAN", "program": "dft", "energy_above_hull_meV_per_atom": 11, "magnetic_order": "none"}, "notes_on_the_results": {"notes": ["By Löwdin's projections, Sb's valence shell holds 1.63 s and 1.96 p electrons, of which the p orbital along the axis of Vzz holds 0.88 electrons, and the two across it 0.54 each on average. These counts move charge from anions to cations, so they compare only between sites with like neighbours, and to about 0.03 electron. In our tests such counts followed large changes of a gradient, but not always those of about 10%. In a few test crystals an s electron was worth about −19 mm/s of shift, and a p electron +1.", "The remaining notes are on the crystal's structure and ground state.", "The crystal lies 11 meV per atom above another structure of this formula, one from OQMD in space group P2_1/m."]}, "run_times": {"this_property": ["r²SCAN single point with electric field gradients (10 atoms, 240 k-points): 16 s on 4 vCPUs (Intel Xeon).", "r²SCAN single point (10 atoms, 240 k-points): 20 s on 4 vCPUs (Intel Xeon).", "Together these used 2.4 vCPU-minutes."]}}